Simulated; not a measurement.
{"property": "core-level binding energies and their shifts (XPS)", "surface": "bare α-Al₂O₃(0001)", "species": "Zr(NEtMe)4 (tetrakis(ethylmethylamido)zirconium), adsorbed whole. 3 of its N are each bonded to 1 Al of the surface; its Zr is bonded to 3 O of the surface.", "structure_from": "r²SCAN+rVV10 in our DFT code relaxed it, after a search with a learned potential. It's the lowest structure found in which the adsorbate stays whole, and its reactions, which may lead lower, weren't searched for. In that functional it lies at -6.32 eV from the clean slab and the free adsorbate.", "series": ["Core levels after adsorption of compounds of Zr on bare α-Al₂O₃(0001), changing the ligands", "Core levels after adsorption of Zr(NEtMe)4 on bare oxides, changing the oxide", "Core levels after adsorption of Zr(NEtMe)4 on α-Al₂O₃(0001), changing how the surface is ended"], "slab": "The slab was cut from the bulk crystal, with 4 Al–O₃–Al layers, of which the lowest is held. Its back is bare and relaxed. Here its cell has 56 Al, 84 O, Zr, 12 C, 4 N and 32 H in all, on 1.37 nm², which makes 0.73 of the added species per nm².", "definition": "A binding energy is the energy that takes one electron out of that atom's core shell, with the other electrons relaxed and the nuclei held, as in the main line of an X-ray photoelectron spectrum (XPS). It counts from the clean face's vacuum level, with the substrate's own lines held where they are on the clean face, as spectra are aligned in practice. A measured spectrum counts from the sample's Fermi level, and so lies several eV lower, so it's the distances between the lines here, the substrate's included, that compare with one. A shift is this line less the other, so that a positive one is a higher binding energy. Its initial-state part is the change in the depth of the shell's Kohn–Sham level without a hole, and its final-state part is the rest, which is negative where the hole is better screened. Satellites, multiplets and vibrations are left out.", "method": "Plane-wave PAW DFT in VASP 6.6.1, in r²SCAN, HSE06 and PBEsol, all on that one structure, with a cutoff of 450 eV, real-space projectors, Gaussian smearing of 0.05 eV, the Γ point, and the Coulomb kernel cut off across the vacuum. The PAW files are Al_GW, O, Zr_sv, C, N_GW and H. Each energy is the difference of two self-consistent total energies, with and without the hole (ΔSCF). The hole is spherical and has no spin, and the rest of the core is frozen. The runs have no spin. The electron leaves the slab. Our own classical correction turns the thin slab, with a hole in every cell, into a thick solid with one hole. It treats the hole as a charge in a layered dielectric (after Komsa and Pasquarello, Phys. Rev. Lett. 110, 095505, 2013), whose permittivity is the slab's own answer to a field in r²SCAN. With a hole the bands' fillings are held, with few or no empty bands, so VASP's warnings of too few bands and of their order are expected. The energy is minimised until a step gains under 3 meV, or for at most 16 steps (twice, if those still gain over 30), in PBEsol from the ground state's orbitals, and then in each other functional from the last one's. That aims at the state which grows out of the ground state, though where the hole pulls an empty level down, electrons can drift into it. Charges are Bader's, from critic2, and count the hole's own. They're only a rough guide to a shift, since a hole makes its atom's basin swell, and the border between two atoms of one element moves easily. So a species' gain of Bader electrons overstates what the hole draws from the slab, most of all where its atom is bonded to the surface. A bond here is a distance within about 0.4 Å of the sum of two covalent radii.", "scale": "The calculation gives only differences, so each functional is made to match one measured line of each element, which no shift depends on: Zr 3d5/2 at 178.8 eV from the Fermi level in zirconium (as given by the X-Ray Data Booklet), with HSE06 made to match r²SCAN on ZrCl4 gas instead; N 1s at 405.52 eV in NH3 gas (as given by Jana and Herbert, 2023); C 1s at 290.84 eV in CH4 gas (as given by Wang and Chong, 2025); O 1s at 539.9 eV in H2O gas (as given by Ozaki et al., 2016); Al 2p3/2 at 72.7 eV from the Fermi level in aluminium (as given by Preobrajenski et al., 2021), with HSE06 made to match r²SCAN on AlCl3 gas instead. ", "known_errors": "Our lab check was on OH, water and small molecules on oxides, half of them on TiO₂. r²SCAN missed 14 measured shifts between two lines of one element in one sample by 0.30 eV on average, or 11% of their mean size (HSE06 by 0.31 eV and PBEsol by 0.29 eV), and by 1.1 at most, and had the right sign in 14 of the 14 of 0.2 eV or more. It missed 4 distances between lines of unlike elements by 0.34 eV on average, or 0.16% (HSE06 by 0.26 eV and PBEsol by 0.53 eV), and by 0.5 at most. That met our own marks. It had no case like this one, with such a species on this sort of substrate, so these values' errors may be larger. A transition metal's own line in a compound is less sure: r²SCAN missed 6 measured shifts of Ti, Cr, Fe and Co between gases by 0.45 eV on average, or 18% (HSE06 by 0.30 eV). The scale of Zr and Al is set in a metallic crystal, and carries over to other materials less well. On such scales r²SCAN's binding energies of gases were off from measurements by -0.1 to +0.1 eV for Sn, -1.2 to -0.3 eV for Ti, -1.1 to -0.3 eV for Cr, +0.3 to +0.4 eV for Fe and +0.2 to +0.9 eV for Co (at most 0.3%), and no other element was tested. A distance between such a line and another element's has that error too, and shifts between like compounds should be surer. On the molecules by which we chose the PAW files, r²SCAN's shifts differed on average from those of all-electron PySCF, whose whole core relaxes, by 0.05 eV for Zr (2%; 4 molecules; 0.05 eV in the final-state part alone), 0.04 eV for N (1%; 8 molecules; 0.02 eV in the final-state part alone), 0.05 eV for C (1%; 10 molecules; 0.03 eV in the final-state part alone), 0.03 eV for O (2%; 8 molecules; 0.05 eV in the final-state part alone) and 0.15 eV for Al (6%; 6 molecules; 0.09 eV in the final-state part alone). In tests on a few insulators and semiconductors, a line moved by 0.03 eV on average and 0.16 at most with the holes twice as far apart, at the same coverage (21 holes, in PBEsol); by 0.03 eV on average and 0.10 at most with a thicker slab (9 holes, in PBEsol); by 0.01 eV on average and 0.08 at most with a finer k-mesh (15 holes, in PBEsol); by 0.03 eV on average and 0.13 at most with a cutoff of 600 eV and exact projectors (9 holes, in r²SCAN). Between our thin slabs of one compound, the distance of the substrate's own lines from each other varies by up to about 0.4 eV (0.7 in SrTiO₃). No shift of a surface species from a free molecule was checked against measurements, and such a one also has the error of the face's vacuum level. The lines are for this coverage, and include the field of the species in the other cells. In three PBEsol tests outside metals, a quarter of the coverage moved a line by 0.14 to 0.37 eV, or 14 to 27% of the species' change to the vacuum level. A line also depends on its structure: bonds 0.02 Å shorter moved one molecule's Hf 4f by 0.22 eV.", "substrate": {"about": "Its own lines are of a hole on one atom near the clean slab's middle, which is only 3 Å under its outermost atoms, moved by their initial-state shifts to the mean of that element's atoms there.", "binding_energy_eV": {"Al 2p3/2": {"r²SCAN": 78.69, "HSE06": 78.57, "PBEsol": 78.47}, "O 1s": {"r²SCAN": 535.34, "HSE06": 535.24, "PBEsol": 535.46}}, "electronic_permittivity_in_the_slab's_middle_in_r²SCAN": 3.2, "change_of_the_vacuum_level_from_the_clean_face's_in_r²SCAN_eV": -0.73}, "lines": [{"line": "Zr 3d5/2", "atom": "Zr1", "which_is": "Zr in Zr(NEtMe)4, bonded to 4 N, and to 3 O of the surface", "atoms_like_it_with_itself": 1, "bond_lengths_ang": {"N": [2.12, 2.31, 2.36, 2.38], "surface O": [2.39, 2.4, 2.42]}, "height_over_the_clean_face's_outermost_heavy_atom_ang": 1.9, "binding_energy_eV": {"r²SCAN": 186.95, "HSE06": 187.01, "PBEsol": 186.6}, "shifts": [{"from": "free Zr(NEtMe)4's Zr bonded to 4 N", "eV": {"r²SCAN": 1.8, "HSE06": 1.86, "PBEsol": 1.73}, "initial-state_part_in_r²SCAN_eV": 2.76, "final-state_part_in_r²SCAN_eV": -0.96}], "in_r²SCAN": {"bader_charge_without_and_with_the_hole_e": [2.48, 2.36], "species'_gain_of_bader_electrons_with_the_hole": 0.31, "correction_for_the_hole's_images_already_included_eV": 2.58}}, {"line": "N 1s", "atom": "N2", "which_is": "N in Zr(NEtMe)4, bonded to 2 C and Zr, and to Al of the surface", "atoms_like_it_with_itself": 3, "bond_lengths_ang": {"C": [1.49, 1.49], "Zr": [2.36], "surface Al": [1.9]}, "height_over_the_clean_face's_outermost_heavy_atom_ang": 2.2, "binding_energy_eV": {"r²SCAN": 403.45, "HSE06": 403.54, "PBEsol": 403.63}, "shifts": [{"from": "free Zr(NEtMe)4's N bonded to 2 C and Zr", "eV": {"r²SCAN": 0.79, "HSE06": 0.86, "PBEsol": 0.79}, "initial-state_part_in_r²SCAN_eV": 1.38, "final-state_part_in_r²SCAN_eV": -0.59}], "in_r²SCAN": {"bader_charge_without_and_with_the_hole_e": [-1.42, -1.28], "species'_gain_of_bader_electrons_with_the_hole": 0.16, "range_of_the_like_atoms'_initial-state_shifts_from_this_one_eV": [-0.03, 0.04], "correction_for_the_hole's_images_already_included_eV": 2.57}}, {"line": "C 1s", "atom": "C3", "which_is": "C in Zr(NEtMe)4, bonded to 3 H and N", "atoms_like_it_with_itself": 4, "bond_lengths_ang": {"H": [1.09, 1.09, 1.09], "N": [1.49]}, "height_over_the_clean_face's_outermost_heavy_atom_ang": 2.7, "binding_energy_eV": {"r²SCAN": 290.49, "HSE06": 290.52, "PBEsol": 290.46}, "shifts": [{"from": "free Zr(NEtMe)4's C bonded to 3 H and N (the mean of 4 such atoms, at 290.77 eV in r²SCAN, which lie from 290.72 to 290.89)", "eV": {"r²SCAN": -0.28, "HSE06": -0.28, "PBEsol": -0.28}, "initial-state_part_in_r²SCAN_eV": 0.57, "final-state_part_in_r²SCAN_eV": -0.85}], "in_r²SCAN": {"bader_charge_without_and_with_the_hole_e": [0.23, -0.8], "species'_gain_of_bader_electrons_with_the_hole": 0.12, "range_of_the_like_atoms'_initial-state_shifts_from_this_one_eV": [-0.06, 0.05], "correction_for_the_hole's_images_already_included_eV": 2.58}}, {"line": "N 1s", "atom": "N4", "which_is": "N in Zr(NEtMe)4, bonded to 2 C and Zr", "atoms_like_it_with_itself": 1, "bond_lengths_ang": {"C": [1.45, 1.46], "Zr": [2.12]}, "height_over_the_clean_face's_outermost_heavy_atom_ang": 4.0, "binding_energy_eV": {"r²SCAN": 402.68, "HSE06": 402.7, "PBEsol": 402.89}, "shifts": [{"from": "free Zr(NEtMe)4's N bonded to 2 C and Zr", "eV": {"r²SCAN": 0.05, "HSE06": 0.05, "PBEsol": 0.09}, "initial-state_part_in_r²SCAN_eV": 0.9, "final-state_part_in_r²SCAN_eV": -0.85}], "in_r²SCAN": {"bader_charge_without_and_with_the_hole_e": [-1.25, -1.19], "species'_gain_of_bader_electrons_with_the_hole": 0.19, "correction_for_the_hole's_images_already_included_eV": 2.69}}, {"line": "C 1s", "atom": "C5", "which_is": "C in Zr(NEtMe)4, bonded to 2 H, N and C", "atoms_like_it_with_itself": 4, "bond_lengths_ang": {"H": [1.09, 1.1], "N": [1.49], "C": [1.52]}, "height_over_the_clean_face's_outermost_heavy_atom_ang": 2.7, "binding_energy_eV": {"r²SCAN": 290.57, "HSE06": 290.61, "PBEsol": 290.58}, "shifts": [{"from": "free Zr(NEtMe)4's C bonded to 2 H, N and C", "eV": {"r²SCAN": -0.2, "HSE06": -0.21, "PBEsol": -0.21}, "initial-state_part_in_r²SCAN_eV": 0.66, "final-state_part_in_r²SCAN_eV": -0.86}], "in_r²SCAN": {"bader_charge_without_and_with_the_hole_e": [0.37, -0.75], "species'_gain_of_bader_electrons_with_the_hole": 0.12, "range_of_the_like_atoms'_initial-state_shifts_from_this_one_eV": [-0.06, 0.08], "correction_for_the_hole's_images_already_included_eV": 2.59}}, {"line": "C 1s", "atom": "C6", "which_is": "C in Zr(NEtMe)4, bonded to 3 H and C", "atoms_like_it_with_itself": 4, "bond_lengths_ang": {"H": [1.09, 1.09, 1.09], "C": [1.52]}, "height_over_the_clean_face's_outermost_heavy_atom_ang": 3.1, "binding_energy_eV": {"r²SCAN": 289.89, "HSE06": 289.91, "PBEsol": 289.9}, "shifts": [{"from": "free Zr(NEtMe)4's C bonded to 3 H and C", "eV": {"r²SCAN": -0.19, "HSE06": -0.19, "PBEsol": -0.19}, "initial-state_part_in_r²SCAN_eV": 0.61, "final-state_part_in_r²SCAN_eV": -0.8}], "in_r²SCAN": {"bader_charge_without_and_with_the_hole_e": [-0.03, -1.11], "species'_gain_of_bader_electrons_with_the_hole": 0.1, "range_of_the_like_atoms'_initial-state_shifts_from_this_one_eV": [-0.19, 0.21], "correction_for_the_hole's_images_already_included_eV": 2.62}}, {"line": "O 1s", "atom": "O7", "which_is": "surface O bonded to 3 Al, and to Zr of the species", "atoms_like_it_with_itself": 3, "bond_lengths_ang": {"Al": [1.78, 1.85, 1.98], "species Zr": [2.39]}, "height_over_the_clean_face's_outermost_heavy_atom_ang": 0.0, "binding_energy_eV": {"r²SCAN": 535.68, "HSE06": 535.63, "PBEsol": 535.78}, "shifts": [{"from": "the substrate's own line", "eV": {"r²SCAN": 0.34, "HSE06": 0.4, "PBEsol": 0.31}, "initial-state_part_in_r²SCAN_eV": 0.43, "final-state_part_in_r²SCAN_eV": -0.09}], "in_r²SCAN": {"bader_charge_without_and_with_the_hole_e": [-1.62, -0.94], "range_of_the_like_atoms'_initial-state_shifts_from_this_one_eV": [-0.02, 0.04], "correction_for_the_hole's_images_already_included_eV": 2.41}}, {"line": "Al 2p3/2", "atom": "Al8", "which_is": "surface Al bonded to 3 O, and to N of the species", "atoms_like_it_with_itself": 3, "bond_lengths_ang": {"O": [1.71, 1.71, 1.78], "species N": [1.9]}, "height_over_the_clean_face's_outermost_heavy_atom_ang": 0.3, "binding_energy_eV": {"r²SCAN": 77.99, "HSE06": 77.93, "PBEsol": 77.88}, "shifts": [{"from": "the substrate's own line", "eV": {"r²SCAN": -0.7, "HSE06": -0.64, "PBEsol": -0.59}, "initial-state_part_in_r²SCAN_eV": -0.8, "final-state_part_in_r²SCAN_eV": 0.1}], "in_r²SCAN": {"bader_charge_without_and_with_the_hole_e": [2.46, 2.92], "range_of_the_like_atoms'_initial-state_shifts_from_this_one_eV": [-0.04, 0.01], "correction_for_the_hole's_images_already_included_eV": 2.42}}], "agreement_of_the_functionals": {"shifts_whose_sign_they_agree_on": 7, "shifts_whose_sign_they_disagree_on": 0, "other_shifts_within_0.1_eV_of_zero_in_one_or_more": 1, "their_mean_span": "0.06 eV, or 10% of the shifts' mean size"}, "clean_face's_top_atoms'_binding_energies_in_r²SCAN_eV": ["Al bonded to 3 O, 0.0 Å deep: 79.04", "O bonded to 3 Al, 0.1 Å deep: 535.48", "Al bonded to 6 O, 1.0 Å deep: 78.19", "Al bonded to 6 O, 1.3 Å deep: 78.65"], "structure": {"about": "In Å, with z along the outward normal. The atoms with lines are numbered, and the rest of the species and the slab's nearest atoms follow.", "cell_ang": [[12.576, 0.0, 0.0], [-6.288, 10.891, 0.0], [0.0, 0.0, 24.0]], "atoms": ["Zr1 0.00 0.00 0.00", "N2 -0.60 -2.26 0.31", "C3 2.94 -0.59 0.84", "N4 0.14 0.12 2.11", "C5 0.46 -3.17 0.82", "C6 3.95 2.17 1.25", "O7 -1.14 -0.87 -1.91", "Al8 -0.87 -2.59 -1.54", "C -1.95 4.03 1.17", "C -1.09 2.77 1.09", "N -1.68 1.65 0.30", "C -3.05 1.32 0.78", "H -2.18 4.42 0.18", "H -2.88 3.84 1.70", "H -1.40 4.80 1.72", "H -0.86 2.42 2.10", "H -0.14 3.03 0.61", "H -3.33 0.33 0.44", "H -3.11 1.36 1.87", "H -3.79 2.01 0.36", "C 2.49 1.92 0.91", "N 2.22 0.59 0.29", "H 4.59 1.95 0.39", "H 4.29 1.59 2.11", "H 4.08 3.23 1.49", "H 1.87 2.08 1.79", "H 2.18 2.65 0.16", "H 2.44 -1.06 1.69", "H 3.95 -0.32 1.14", "H 3.05 -1.35 0.06", "C 0.77 1.54 4.12", "C 1.07 0.34 3.21", "C -1.15 -0.21 2.68", "H -0.20 1.46 4.60", "H 0.81 2.48 3.57", "H 1.53 1.58 4.91", "H 2.08 0.44 2.84", "H 1.07 -0.56 3.85", "H -1.88 -0.47 1.92", "H -1.59 0.62 3.25", "H -1.08 -1.07 3.37", "C 0.60 -3.25 2.33", "C -1.92 -2.65 0.87", "H 1.44 -3.89 2.58", "H -0.29 -3.69 2.81", "H 0.77 -2.27 2.77", "H 0.28 -4.18 0.42", "H 1.40 -2.85 0.38", "H -1.98 -2.52 1.95", "H -2.13 -3.71 0.64", "H -2.72 -2.07 0.40", "O 0.65 -3.14 -2.10", "O -2.16 -3.60 -2.03", "Al -2.67 -0.48 -2.88", "Al -1.81 2.10 -1.53", "Al 2.70 0.57 -1.54", "Al 0.01 0.03 -3.25", "O 2.44 2.17 -2.09", "O -2.05 3.71 -2.04", "O 3.29 -2.46 -2.00", "O 1.35 -0.52 -1.92", "O -0.19 1.47 -1.91", "O 4.99 2.59 -2.01", "O -1.56 0.47 -4.17", "O -3.05 1.06 -2.10", "O -3.79 -1.58 -1.99", "O 4.23 -0.03 -2.03", "O -4.69 3.06 -2.00", "O -2.39 -1.92 -4.14", "O 0.41 -1.55 -4.17", "O -0.27 -5.56 -2.00", "O 0.52 4.12 -1.99", "O -1.11 6.17 -2.00", "Al 1.78 -2.04 -2.89", "Al -1.78 -5.14 -2.87"]}, "run_times": ["the ground state of a slab in VASP, in PBEsol and then r²SCAN and then HSE06, with its answer to a field (189 atoms): 2,641 s on 16 vCPUs (Intel Xeon).", "a core hole of a slab in VASP, in PBEsol and then r²SCAN and then HSE06, 8 runs (189 atoms): 1,155 to 2,384 s each on 16 vCPUs (AMD EPYC, Intel Xeon)."]}